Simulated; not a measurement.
{"formula": "PtRuO4", "space_group": "P2_1/c", "property": "Bader charges", "method": {"name": "r²SCAN, with Bader's analysis of the density", "program": "our DFT code", "known_error": "In our tests on over 100 crystals, our DFT code's and VASP's mean charges of an element differed by 0.01 e in the median, and by about 0.3 e at most, in perchlorates, where our DFT code's match a calculation with all the electrons."}, "notes": ["A Bader charge is not an oxidation state: in a salt it's usually smaller, and in an alloy it also counts how the atoms share the space.", "Our own script averages the atoms' charges, and gives any maximum of the density on a bond between two like atoms of a non-metal or metalloid to those atoms.", "The values leave out spin–orbit coupling.", "The remaining notes are on the crystal's structure and ground state.", "The magnetic orders were compared without spin–orbit coupling, which is strong on Ru, and can change which is lowest.", "r²SCAN can choose the wrong magnetic order, or give one to a crystal that really has none."], "caution": "The crystal's structure or ground state is in some doubt; see the notes after the results.", "structure": {"cell": {"a": 5.488, "b": 4.544, "c": 5.486, "beta": 110.19}, "sites": [["Pt", "2a", 0, 0, 0], ["Ru", "2d", 0.5, 0, 0.5], ["O", "4e", 0.1547, 0.1834, 0.3513], ["O", "4e", 0.3511, 0.6909, 0.6546]], "relaxed_in": "r²SCAN", "starting_structure": "a calculated one from the Alexandria database"}, "values": {"mean_charges_e": {"Pt": 1.73, "Ru": 1.91, "O": -0.91}, "mean_basin_volumes_Å3": {"Pt": 12.3, "Ru": 10.7, "O": 10.3}}, "ground_state": {"method": "r²SCAN", "program": "our DFT code", "energy_above_hull_meV_per_atom": 0, "magnetic_order": "antiferromagnetic"}, "notes_on_the_results": {"notes": ["The remaining notes are on the crystal's structure and ground state.", "Without a U, the gap in r²SCAN of a compound with moments on an open d shell can be several times too narrow."]}, "run_times": {"this_property": ["Our DFT code, r²SCAN single point with Bader charges (24 atoms, 144 k-points, spin-polarised): 63 s on 16 vCPUs (Intel Xeon)."]}}